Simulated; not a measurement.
{"formula": "Ge(NH2)2F2", "space_group": "C2/m", "property": "Bader charges", "method": {"name": "r²SCAN+rVV10, with Bader's analysis of the density", "program": "our DFT code", "known_error": "In our tests on over 100 crystals, our DFT code's and VASP's mean charges of an element differed by 0.01 e in the median, and by about 0.3 e at most, in perchlorates, where our DFT code's match a calculation with all the electrons."}, "notes": ["A Bader charge is not an oxidation state: in a salt it's usually smaller, and in an alloy it also counts how the atoms share the space.", "Our own script averages the atoms' charges, and gives any maximum of the density on a bond between two like atoms of a non-metal or metalloid to those atoms.", "The remaining notes are on the crystal's structure and ground state.", "The gap in r²SCAN+rVV10 is typically 20 to 30% too narrow, by our tests."], "values": {"mean_charges_e": {"Ge": 2.44, "N": -1.36, "H": 0.46, "F": -0.78}, "mean_basin_volumes_Å3": {"Ge": 6.5, "N": 13.3, "H": 2.8, "F": 13.8}}, "structure": {"cell": {"a": 10.311, "b": 2.967, "c": 4.879, "beta": 105.76}, "sites": [["Ge", "2a", 0, 0, 0], ["N", "4i", 0.3957, 0, 0.7788], ["H", "4i", 0.2979, 0, 0.7885], ["H", "4i", 0.3963, 0, 0.5702], ["F", "4i", 0.1136, 0, 0.7675]], "relaxed_in": "r²SCAN+rVV10", "starting_structure": "a calculated one, made by putting other elements into a structure from the Materials Project or the Crystallography Open Database and relaxing it with the learned potential PET-OMat"}, "ground_state": {"method": "r²SCAN+rVV10", "program": "our DFT code", "energy_above_hull_meV_per_atom": 0, "magnetic_order": "none"}, "run_times": {"this_property": ["Our DFT code, r²SCAN+rVV10 single point with Bader charges (9 atoms, 540 k-points): 20 s on 4 vCPUs (Intel Xeon)."]}}